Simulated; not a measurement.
{"formula": "Tl2SnCl2F2", "space_group": "I4/mmm", "property": "electric field gradients and quadrupole couplings", "method": {"name": "r²SCAN+rVV10", "program": "dft", "known_error": "In our tests on 74 crystals, 83 quadrupole couplings of various elements lay typically 10% from the measured ones, and within 25% four times in five, though small ones can be far off."}, "notes": ["The gradients are for atoms at rest. Vzz is the tensor's principal value of largest size. A coupling is the size of eQVzz/h, for the isotope's tabulated quadrupole moment Q (Stone, IAEA, INDC(NDS)-0833, 2021).", "Spin–orbit coupling is left out, which can move the gradients at and beside Tl and Sn. In our tests it moved some heavy elements' by next to nothing, and Bi's in Bi₂Se₃ by over half.", "We haven't compared a gradient at Tl with measurement, so the known error doesn't cover it.", "The remaining notes are on the crystal's structure and ground state.", "Without spin–orbit coupling, the gap in r²SCAN+rVV10 of a halide of Tl or Pb is typically about 10% too narrow.", "With spin–orbit coupling a gap in r²SCAN+rVV10 is usually too narrow, so it needn't be nearer the real one than the gap without."], "values": {"sites": {"Tl": {"Vzz_1e21_V_per_m2": -5.46, "asymmetry": 0.0}, "Sn": {"Vzz_1e21_V_per_m2": 3.66, "asymmetry": 0.0}, "Cl": {"Vzz_1e21_V_per_m2": 3.73, "asymmetry": 0.0, "Vzz_axis": "along c (along its bonds to Sn and Tl)", "isotope": "35Cl", "quadrupole_coupling_size_MHz": 7.37, "highest_NQR_line_MHz": 3.69}, "F": {"Vzz_1e21_V_per_m2": 5.29, "asymmetry": 0.09}}}, "structure": {"cell": {"a": 4.603, "c": 16.309}, "sites": [["Tl", "4e", 0, 0, 0.3632], ["Sn", "2a", 0, 0, 0], ["Cl", "4e", 0, 0, 0.1775], ["F", "4c", 0, 0.5, 0]], "relaxed_in": "r²SCAN+rVV10", "starting_structure": "a calculated one from the Alexandria database"}, "ground_state": {"method": "r²SCAN+rVV10", "program": "dft", "energy_above_hull_meV_per_atom": 92, "magnetic_order": "none"}, "notes_on_the_results": {"notes": ["By Löwdin's projections, Cl's p orbital along the axis of Vzz holds 1.75 electrons, and the two across it 1.84 each on average. These counts move charge from anions to cations, so they compare only between sites with like neighbours, and to about 0.03 electron. In our tests an imbalance of under 0.2 electron followed the gradient poorly."]}, "run_times": {"this_property": ["r²SCAN+rVV10 single point with electric field gradients (7 atoms, 243 k-points): 12 s on 4 vCPUs (Intel Xeon).", "r²SCAN+rVV10 single point (7 atoms, 243 k-points): 16 s on 4 vCPUs (Intel Xeon).", "Together these used 1.9 vCPU-minutes."]}}